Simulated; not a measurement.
{"formula": "Pr(SO4)Cl", "space_group": "P2_1/c", "property": "surface energy and band edges", "of": {"face": "(0 1 0)", "termination": "Pr, with O at 0.08 Å beneath it as cut"}, "method": {"name": "r²SCAN on a slab, with HSE06 for the band edges that are marked so", "program": "our DFT code", "known_error": "In our tests on ten faces, ionisation energies were on average 0.4 eV off in HSE06 and 0.8 in r²SCAN, and up to 1.1 and 1.7 too low (MgO), and seven faces' affinities 0.3 and 0.4 eV off on average, and up to 0.9 and 1.2; the surface energy is untested."}, "notes": ["The band edges are the crystal's own, and leave out the face's states in the gap.", "The cut breaks 11.4 Pr–O (2.46 to 2.84 Å) and 3.8 Pr–Cl (2.92 Å) bonds per nm², for the two new faces together.", "The band edges leave out the 4f levels of Pr, which may really lie in the gap and set the ionisation energy or the affinity.", "The slab is bare and stoichiometric. A learned potential (PET-OMat) chose its cut and starting positions, from which r²SCAN relaxed it, with its middle held. A reconstruction may have been missed.", "The remaining notes are on the crystal's structure and ground state.", "Pr is calculated as trivalent, with its 4f electrons held in the core, so their moment and levels are left out. Its PAW file is pslibrary's, regenerated with an added f projector that was set by agreement with VASP.", "Pr's filled 4f level can really lie above the anions' bands, and narrow the gap greatly.", "The gap in r²SCAN is usually too narrow, unless a real 4f level lies inside it."], "values": {"surface_energy_J_per_m2": 0.62, "ionisation_energy_eV": 6.71, "electron_affinity_eV": 1.37, "ionisation_energy_hse06_eV": 7.31, "electron_affinity_hse06_eV": 1.04, "gap_at_face_eV": 5.05, "filled_surface_states_above_valence_top_eV": 0.15, "empty_surface_states_below_conduction_bottom_eV": 0.14, "tensile_surface_stress_averaged_over_directions_N_per_m": -1.2, "outer_atoms_move_out_from_slab_middle_A": {"Pr": -0.5}}, "structure": {"cell": {"a": 6.702, "b": 8.12, "c": 8.584, "beta": 114.07}, "sites": [["Pr", "4e", 0.1141, 0.1954, 0.2243], ["S", "4e", 0.278, 0.583, 0.0652], ["Cl", "4e", 0.2324, 0.0358, 0.9717], ["O", "4e", 0.1273, 0.6854, 0.112], ["O", "4e", 0.1768, 0.5821, 0.8726], ["O", "4e", 0.2892, 0.0877, 0.6236], ["O", "4e", 0.494, 0.6573, 0.1266]], "relaxed_in": "r²SCAN", "starting_structure": "a calculated one from the Materials Project", "slab": {"atoms": 84, "thickness_A": 24.4, "surface_cell": {"a": 6.7, "b": 8.47, "gamma": 112.2}}}, "ground_state": {"method": "r²SCAN", "program": "our DFT code", "energy_above_hull_meV_per_atom": 0, "magnetic_order_without_4f_moments": "none"}, "notes_on_the_results": {"notes": ["Another cut of this face gives 0.68 J/m²."]}, "run_times": {"this_property": ["The learned potential PET-OMat, first guess at the structure, which DFT may not use (28 atoms): 11 s on 4 vCPUs (AMD EPYC).", "The learned potential PET-OMat, screening and relaxations of candidate slabs, 3 runs (at most 128 atoms): from 2.6 min (1 face) to 13 min (13 faces) on 16 vCPUs, summing to 19 min.", "Our DFT code, r²SCAN relaxation in a fixed cell, 8 runs (cell with vacuum): from 30 s (56 atoms, 6 k-points, 9 steps) to 96 s (140 atoms, 4 k-points, 7 steps) on 16 vCPUs, summing to 6.5 min.", "Our DFT code, r²SCAN single point, 11 runs (cell with vacuum): from 10 s (56 atoms, 4 k-points) to 58 s (140 atoms, 4 k-points) on 16 vCPUs (AMD EPYC), summing to 4.7 min.", "Our DFT code, r²SCAN single point, 4 runs: from 18 s (28 atoms, 3×3×3 k-mesh) to 40 s (56 atoms, 4 k-points, cell with vacuum) on 4 vCPUs, summing to 1.7 min.", "Our DFT code, r²SCAN single point with band energies, 4 runs (cell with vacuum): from 57 s (84 atoms, 9 k-points, bands at 20 k-points) to 2.6 min (140 atoms, 4 k-points, bands at 14 k-points) on 16 vCPUs (AMD EPYC), summing to 5.8 min.", "Our DFT code, r²SCAN single point with band energies (28 atoms, 20 k-points, bands at 1 k-point): 11 s on 4 vCPUs (Intel Xeon).", "Our DFT code, HSE06 single point with band energies (28 atoms, 20 k-points, bands at 2 k-points): 3.3 min on 16 vCPUs (AMD EPYC).", "Our DFT code, HSE06 single point (84 atoms, 4 k-points, cell with vacuum): 92 min on 32 vCPUs (AMD EPYC).", "Our DFT code, HSE06 single point, 3 runs (56 atoms, 4 k-points, cell with vacuum): 11 to 56 min each on 16 vCPUs (AMD EPYC), summing to 81 min.", "Together these used 81 vCPU-hours.", "These runs were for 4 cuts of its faces together."]}}